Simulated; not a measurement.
{"material": "amorphous SiO₂/largely crystalline HfO₂ with an oxide layer of 50% Ga and 50% Gd", "family": "dipole layers between amorphous silica and largely crystalline hafnia", "design": {"dopant": "Ga", "codopant": "Gd", "share": 50}, "added_cations_1e14_per_cm2": {"Ga": 3.63, "Gd": 3.63}, "method": "Learned potentials made this structure. NEP89 quenched the two films, and PET-MAD relaxed them, and then, with every mass set to 25 u, melted the middle of the stack at 5000 K, held it at 3200 K for 4.5 ps, cooled it to 1400 K in 9 ps and then to 100 K, and relaxed it. r²SCAN in VASP at 420 eV (PAW, Γ point, dipole correction) then relaxed it for up to 12 steps, towards 0.12 eV/Å. Atoms tagged 0 stayed where the potentials put them, and those tagged 2 moved as one body. A threshold shift is the vacuum step of a blank, which is the same stack with a layer of HfO₂, less this stack's. The learned potential is poor for open 4f shells, so it melted Y in place of Gd, and only the DFT relaxation tells the two apart. There Gd is trivalent, with its 4f electrons held in the core, so their levels are left out of the gap. Our DFT code has no PAW file of Eu, Gd or Yb with 4f in the core, so VASP calculated these cells. The undoped ones are our DFT code's.", "check_against_measurements": "This method missed its check: for six elements, differences between mean shifts were 0.32 V off, where 0.25 was allowed and predicting no change gives 0.44. That supports a large change's direction, and not its size. The other quantities are unchecked. No measured shift was compared for Ga. Measured with Gd alone, in other stacks: about −0.35 V from a cap of unknown dose, though +0.11 V without the gate's silicon overlayer (Caraveo-Frescas et al., Applied Physics Letters, 2012).", "limits": "There is no silicon channel, gate metal or fixed charge, and the layer was put at the interface by hand. The potentials have no explicit long-range electrostatics. PET-MAD's energies favour large dipoles more than r²SCAN's do, so it probably exaggerates differences between layers. The slab's free faces can set its gap. The melt's height is fixed by an assumed volume for each oxide, which the added thickness mostly repeats.", "note": "This is one small glass. Its step scatters from glass to glass by 0.6 to 1.2 V, depending on the layer, so only the mean of many is a prediction. A state's shares are of its weight inside VASP's PAW spheres, and another division would give other shares.", "zero_of_the_shifts": "The blank only adds HfO₂ to HfO₂, which should shift nothing, yet its vacuum step lies 0.26 ± 0.05 V from that of the stack with no layer, for an unknown cause. So the zero of these shifts is unsure by about that much, and those from the blank were mostly more negative than the measured ones. This layer's mean shift is negative from the blank and positive from the stack with no layer, so the calculation doesn't show which way it moves a threshold.", "threshold_shift_of_all_cells_V": {"mean": -0.247, "standard_error": 0.072, "cells": 127, "mean_from_the_stack_with_no_layer": 0.017}, "r2SCAN": {"vacuum_step_hafnia_less_silica_eV": -0.805, "slab_gap_eV": 3.94, "highest_filled_state_shares": {"Si": 0.0, "O": 0.94, "Hf": 0.06, "Gd": 0.0, "Ga": 0.0}, "lowest_empty_state_shares": {"Si": 0.01, "O": 0.28, "Hf": 0.39, "Gd": 0.16, "Ga": 0.16}, "threshold_shift_V": -0.722, "largest_force_left_eV_per_angstrom": 0.071, "dopants": {"Ga": {"effective_coordination_number": 4.15, "oxygen_bond_angstrom": 1.882, "share_of_its_oxygens_on_Si": 0.07, "share_of_its_oxygens_on_Hf": 0.79}, "Gd": {"effective_coordination_number": 5.87, "oxygen_bond_angstrom": 2.33, "share_of_its_oxygens_on_Si": 0.5, "share_of_its_oxygens_on_Hf": 0.5}}, "Si_O_Si_bridges": 42, "oxygens_on_one_Si": 12, "O_O_bonds": 0}, "structure_from_the_learned_potentials": {"cell_angstrom": [10.5, 10.5, 29.0], "elements": "Si Si O O Si O Si O Si Si O O O O O O Si O O Si O O Si O O O O O Si O O O O Si O O Si Si O O Si O Si Si O O Si Si O O O O O O Si O O O O O O O Si O O Si O Si Si O O Si O O O Hf Hf O Hf Hf O Hf Hf O O O O O O Hf O O O O O O O O O Hf Hf O O O Hf Hf O O O Hf O O O O Hf O Hf O O Hf Hf O Hf Hf Hf Hf O O O O O Hf O Hf O O O O O Hf O O O Hf Gd O O Gd Gd O Ga Ga O O Gd O Ga O O O O O O Ga", "tags": "10101111000111100010000110110000000110011110001110101001110001100001000111221222111212212211122122212112111212222121112212112121112222112121112211111111111111111111", "positions_angstrom": [[10.375, 3.364, 12.091], [3.743, 7.962, 6.18], [10.367, 7.417, 12.845], [6.683, 7.696, 8.075], [9.644, 6.361, 11.873], [1.309, 7.918, 9.463], [6.051, 9.861, 12.216], [2.714, 5.628, 9.251], [7.82, 4.75, 7.233], [2.595, 2.684, 7.509], [5.491, 1.182, 6.346], [2.715, 0.141, 14.528], [6.067, 8.213, 12.526], [2.993, 7.953, 13.875], [4.236, 1.468, 10.488], [7.615, 5.301, 8.751], [2.109, 6.927, 8.489], [10.08, 1.79, 8.346], [6.17, 6.648, 10.511], [6.416, 6.373, 8.959], [4.412, 10.348, 8.308], [3.906, 3.559, 7.828], [4.159, 0.345, 6.772], [9.808, 0.106, 12.915], [7.281, 10.368, 13.089], [9.396, 4.462, 7.07], [5.607, 5.834, 13.082], [5.895, 2.809, 12.165], [6.806, 7.455, 6.463], [1.114, 6.364, 7.357], [6.284, 1.548, 8.843], [2.072, 2.208, 8.946], [2.573, 7.153, 5.328], [4.028, 4.717, 8.949], [5.128, 5.672, 8.296], [0.143, 3.268, 10.48], [10.192, 8.051, 9.576], [6.64, 1.864, 7.277], [7.368, 5.939, 6.208], [3.469, 3.218, 12.551], [2.017, 9.259, 13.899], [0.982, 2.562, 12.966], [0.232, 10.205, 11.674], [9.496, 8.738, 6.535], [3.752, 9.564, 5.88], [1.523, 3.654, 6.836], [4.361, 0.398, 14.435], [0.604, 2.009, 9.587], [4.514, 4.09, 10.336], [0.493, 5.216, 5.14], [0.036, 5.04, 12.3], [6.892, 3.44, 7.0], [8.903, 3.008, 12.534], [9.544, 8.254, 8.096], [1.056, 6.641, 5.765], [9.667, 6.671, 10.285], [9.886, 9.198, 10.668], [0.744, 0.792, 10.614], [3.296, 7.754, 7.744], [2.926, 1.389, 6.619], [8.011, 1.134, 6.88], [1.569, 9.561, 12.377], [4.482, 2.816, 11.337], [10.473, 7.84, 5.583], [5.292, 7.533, 5.847], [9.605, 1.288, 6.852], [10.063, 10.273, 6.47], [5.208, 0.563, 9.554], [0.107, 3.94, 6.132], [7.954, 8.522, 5.993], [10.096, 2.412, 5.743], [6.516, 6.695, 12.059], [0.848, 8.789, 14.959], [8.494, 0.365, 18.148], [1.871, 4.098, 22.043], [8.591, 0.597, 23.425], [5.325, 3.865, 13.757], [4.59, 7.602, 21.85], [3.344, 0.599, 23.434], [6.005, 2.348, 22.324], [4.684, 10.424, 12.898], [2.357, 2.872, 14.385], [9.895, 0.365, 19.658], [9.842, 4.101, 21.839], [5.743, 2.35, 20.159], [9.841, 0.6, 21.843], [4.64, 2.352, 23.801], [5.912, 5.875, 20.117], [4.59, 0.602, 21.847], [0.758, 5.849, 22.325], [8.643, 8.967, 19.909], [5.512, 0.114, 17.962], [5.183, 9.839, 15.362], [9.839, 7.6, 21.84], [1.87, 7.601, 22.045], [5.837, 9.296, 20.247], [9.888, 2.351, 23.799], [7.448, 9.35, 23.849], [7.448, 5.845, 23.854], [7.066, 7.726, 19.722], [6.005, 9.349, 22.327], [5.462, 3.99, 17.66], [5.311, 6.164, 16.162], [2.198, 2.349, 23.86], [7.263, 3.293, 16.929], [4.838, 0.61, 19.692], [6.922, 8.015, 17.774], [2.199, 9.35, 23.859], [0.58, 5.83, 20.227], [3.343, 7.599, 23.436], [7.12, 0.599, 22.033], [4.59, 4.106, 21.849], [1.87, 0.599, 22.046], [8.153, 3.357, 18.756], [0.758, 2.348, 22.328], [0.553, 1.047, 17.9], [6.916, 10.06, 16.748], [3.559, 4.585, 14.679], [9.89, 9.345, 23.799], [8.594, 7.595, 23.426], [4.972, 4.176, 19.647], [7.447, 2.346, 23.848], [10.227, 7.603, 19.716], [3.664, 4.923, 16.752], [0.757, 9.348, 22.328], [9.612, 4.355, 19.648], [7.12, 4.099, 22.034], [3.178, 4.429, 18.78], [0.196, 8.152, 17.912], [0.266, 4.2, 17.96], [7.117, 7.597, 22.041], [3.343, 4.099, 23.436], [9.889, 5.846, 23.796], [8.593, 4.096, 23.424], [6.95, 1.454, 16.148], [0.667, 9.452, 20.209], [4.64, 5.85, 23.811], [5.948, 10.043, 10.602], [2.197, 5.85, 23.856], [1.779, 2.662, 18.409], [0.295, 2.398, 20.084], [3.148, 1.525, 19.265], [4.642, 9.351, 23.805], [6.003, 5.846, 22.332], [1.375, 6.128, 14.036], [8.183, 5.167, 16.638], [4.427, 1.994, 14.654], [5.047, 7.664, 14.606], [9.07, 8.837, 14.088], [6.876, 3.597, 14.828], [10.065, 4.588, 16.228], [9.585, 1.09, 16.797], [7.264, 8.037, 15.235], [8.076, 6.391, 12.347], [8.187, 1.712, 14.022], [2.456, 6.487, 16.368], [7.141, 6.65, 16.505], [8.9, 10.412, 15.555], [0.93, 4.2, 14.929], [10.292, 6.399, 15.546], [9.257, 2.76, 16.016], [8.622, 6.259, 19.527], [2.596, 3.043, 16.573], [0.938, 7.555, 16.466]]}, "structure_after_r2SCAN": {"cell_angstrom": [10.5, 10.5, 29.0], "elements": "Si Si O O Si O Si O Si Si O O O O O O Si O O Si O O Si O O O O O Si O O O O Si O O Si Si O O Si O Si Si O O Si Si O O O O O O Si O O O O O O O Si O O Si O Si Si O O Si O O O Hf Hf O Hf Hf O Hf Hf O O O O O O Hf O O O O O O O O O Hf Hf O O O Hf Hf O O O Hf O O O O Hf O Hf O O Hf Hf O Hf Hf Hf Hf O O O O O Hf O Hf O O O O O Hf O O O Hf Gd O O Gd Gd O Ga Ga O O Gd O Ga O O O O O O Ga", "tags": "10101111000111100010000110110000000110011110001110101001110001100001000111221222111212212211122122212112111212222121112212112121112222112121112211111111111111111111", "positions_angstrom": [[10.274, 3.407, 12.05], [3.743, 7.962, 6.18], [10.294, 7.468, 12.797], [6.683, 7.696, 8.075], [9.546, 6.399, 11.864], [1.283, 7.883, 9.483], [5.93, 9.868, 12.213], [2.718, 5.63, 9.251], [7.82, 4.75, 7.233], [2.595, 2.684, 7.509], [5.491, 1.182, 6.346], [2.588, 0.198, 14.509], [5.924, 8.227, 12.501], [2.864, 8.021, 13.83], [4.198, 1.48, 10.466], [7.615, 5.301, 8.751], [2.109, 6.927, 8.489], [10.08, 1.79, 8.346], [6.136, 6.657, 10.499], [6.416, 6.373, 8.959], [4.412, 10.348, 8.308], [3.906, 3.559, 7.828], [4.159, 0.345, 6.772], [9.665, 0.168, 12.861], [7.163, 10.365, 13.076], [9.396, 4.462, 7.07], [5.492, 5.848, 13.049], [5.798, 2.796, 12.219], [6.806, 7.455, 6.463], [1.114, 6.364, 7.357], [6.284, 1.548, 8.843], [2.072, 2.208, 8.946], [2.573, 7.153, 5.328], [4.028, 4.717, 8.949], [5.128, 5.672, 8.296], [0.12, 3.303, 10.452], [10.163, 8.052, 9.581], [6.64, 1.864, 7.277], [7.368, 5.939, 6.208], [3.351, 3.231, 12.508], [1.885, 9.319, 13.884], [0.843, 2.596, 12.963], [0.122, 10.252, 11.653], [9.496, 8.738, 6.535], [3.752, 9.564, 5.88], [1.523, 3.654, 6.836], [4.231, 0.459, 14.418], [0.596, 2.034, 9.584], [4.511, 4.087, 10.336], [0.493, 5.216, 5.14], [-0.066, 5.075, 12.27], [6.892, 3.44, 7.0], [8.779, 3.078, 12.43], [9.544, 8.254, 8.096], [1.056, 6.641, 5.765], [9.571, 6.697, 10.274], [9.827, 9.227, 10.628], [0.689, 0.817, 10.602], [3.296, 7.754, 7.744], [2.926, 1.389, 6.619], [8.011, 1.134, 6.88], [1.446, 9.619, 12.368], [4.41, 2.818, 11.34], [10.473, 7.84, 5.583], [5.292, 7.533, 5.847], [9.605, 1.288, 6.852], [10.063, 10.273, 6.47], [5.186, 0.581, 9.551], [0.107, 3.94, 6.132], [7.954, 8.522, 5.993], [10.096, 2.412, 5.743], [6.417, 6.722, 12.06], [0.722, 8.854, 14.946], [8.285, 0.484, 18.105], [1.589, 4.23, 21.966], [8.309, 0.729, 23.348], [5.167, 3.918, 13.745], [4.308, 7.735, 21.772], [3.062, 0.731, 23.357], [5.723, 2.48, 22.247], [4.569, 10.461, 12.886], [2.216, 2.916, 14.37], [9.66, 0.511, 19.604], [9.56, 4.233, 21.762], [5.5, 2.473, 20.113], [9.559, 0.732, 21.766], [4.358, 2.484, 23.724], [5.658, 5.992, 20.054], [4.308, 0.735, 21.77], [0.476, 5.981, 22.248], [8.374, 9.077, 19.825], [5.349, 0.288, 17.93], [5.056, 9.917, 15.359], [9.557, 7.732, 21.763], [1.588, 7.733, 21.968], [5.591, 9.417, 20.18], [9.606, 2.484, 23.722], [7.166, 9.482, 23.772], [7.166, 5.977, 23.777], [6.809, 7.844, 19.666], [5.723, 9.481, 22.25], [5.267, 4.051, 17.633], [5.144, 6.193, 16.165], [1.916, 2.481, 23.783], [7.076, 3.387, 16.895], [4.616, 0.733, 19.638], [6.657, 8.136, 17.715], [1.917, 9.482, 23.782], [0.314, 5.969, 20.16], [3.061, 7.731, 23.359], [6.838, 0.731, 21.956], [4.308, 4.238, 21.772], [1.588, 0.731, 21.969], [7.962, 3.446, 18.712], [0.476, 2.481, 22.251], [0.349, 1.16, 17.868], [6.743, 10.19, 16.749], [3.406, 4.629, 14.638], [9.608, 9.477, 23.722], [8.312, 7.728, 23.349], [4.744, 4.285, 19.604], [7.165, 2.479, 23.771], [9.95, 7.73, 19.651], [3.502, 4.965, 16.719], [0.475, 9.48, 22.251], [9.396, 4.484, 19.582], [6.838, 4.231, 21.957], [2.97, 4.516, 18.706], [-0.034, 8.216, 17.849], [0.079, 4.294, 17.917], [6.835, 7.729, 21.964], [3.061, 4.231, 23.358], [9.607, 5.978, 23.719], [8.311, 4.228, 23.347], [6.785, 1.563, 16.117], [0.384, 9.576, 20.145], [4.358, 5.982, 23.734], [5.891, 10.052, 10.601], [1.915, 5.982, 23.778], [1.57, 2.765, 18.354], [0.083, 2.53, 20.036], [2.926, 1.622, 19.198], [4.36, 9.484, 23.728], [5.721, 5.979, 22.255], [1.295, 6.181, 13.994], [8.021, 5.238, 16.617], [4.291, 2.055, 14.63], [4.898, 7.705, 14.61], [8.933, 8.859, 14.072], [6.706, 3.707, 14.815], [9.895, 4.663, 16.163], [9.396, 1.186, 16.738], [7.124, 8.036, 15.171], [7.984, 6.461, 12.369], [8.002, 1.789, 13.932], [2.315, 6.547, 16.319], [6.979, 6.723, 16.494], [8.714, 10.477, 15.526], [0.802, 4.244, 14.912], [10.141, 6.468, 15.482], [9.076, 2.856, 15.958], [8.366, 6.376, 19.445], [2.429, 3.076, 16.53], [0.782, 7.603, 16.442]]}, "run_times": ["melt and quench of 2 cells with the learned potential PET-MAD, 64 runs (164 atoms): 2,057 to 6,006 s each on 4 vCPUs (AMD EPYC, Intel Xeon).", "r²SCAN relaxation in VASP, 128 runs (164 atoms): 803 to 10,857 s each on 16 vCPUs (AMD EPYC, Intel Xeon).", "HSE06 single point in VASP, 4 runs (164 atoms): 1,574 to 2,315 s each on 16 vCPUs (AMD EPYC, Intel Xeon)."]}